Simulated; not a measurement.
{"material": "amorphous Ta₀.₉Sn₀.₁O₂.₄₅ on GaN", "family": "amorphous insulators on GaN and silicon carbide", "design": {"channel": "GaN", "host": "Ta", "guest": "Sn", "share": 0.1, "nitrogen": 0}, "what": "one periodic stack of amorphous Ta₀.₉Sn₀.₁O₂.₄₅ and GaN(0001), with two interfaces", "formula": "Ga120Sn3Ta28H18N120O85", "method": "Quenched from the melt with the learned potential PET-MAD, and partly relaxed in r²SCAN with the channel's inner planes held. The barriers use this stack's line-up, HSE06 edges for the channel, and dielectric-dependent PBE0 edges for the vibrating glass. The channel is two mirrored halves, whose backs are capped with hydrogen and face each other across a gap.", "check_against_measurements": {"summary": "Barriers for holes were compared with 18 photoemission values from three groups, mostly of simple oxides on GaN. A change of insulator within one group's values was 0.63 eV off, against 1.03 eV for predicting no change, but among the metal oxides alone it was hardly better than predicting no change. Barriers for electrons failed the same check (1.6 eV off, no better than no change), and oxynitrides, the interface's own dipole and the other properties are unchecked.", "properties": {"barrier for holes": {"bar": "missed, with an error in a change of 0.63 eV, where 0.5 was allowed and predicting no change gives 1.03", "least_change_taken_as_resolved": "0.65 eV"}}, "failed": {"barrier for electrons": "an error in a change of 1.63 eV, against a bar of 0.50 and 1.60 for predicting no change"}}, "known_limit": "Against 12 measured cases on GaN and SiC, ten of this method's conduction edges were within about 0.8 eV, as often high as low. MgO's was about 3 eV too low, and that of an oxide of Al and Ti 1.5 eV too high. So a change in the barrier for electrons between insulators was no better than predicting none.", "caveats": ["By our own rule, a cell is partly crystallised if its cations' strongest Bragg peak is over half a perfect crystal's. Glassy ones have 0.15 to 0.4 of it, and some lie between.", "The hybrid's gaps of these glasses can miss those of real films by about 2 eV either way. Silica's is 9.9 eV against a measured 8.9 (Afanas'ev and Stesmans, 2000), and MgO's barriers on GaN are 2.3 eV for holes and 0.1 for electrons, against a measured 1.2 and 2.8 (Supardan and colleagues, 2019)."], "against_photoemission": "This very pair wasn't compared. In the check's Ta₂O₅ on GaN, the insulator's conduction edge over the channel's valence edge is 0.78 eV above one group's measured value, and the barrier for holes is 0.44 eV above one group's measured value. This design may miss by another amount.", "quench_ps": 13.8, "partly_crystallised": false, "strongest_bragg_peak_of_the_cations": 0.285, "barriers_ev": {"electrons": 1.027, "holes": 1.473}, "r2scan_gap_at_one_k_point_ev": 1.703, "largest_force_left_ev_angstrom": 0.834, "structure_from_learned_potential": {"lattice_angstrom": [[9.567, 5.524, 0.0], [-9.567, 5.524, 0.0], [0.0, 0.0, 47.748]], "sites_fractional": [["Ga", 0.9968, 0.5003, 0.5881], ["Ga", 0.1672, 0.8366, 0.5869], ["Ga", 0.9984, 0.0028, 0.5869], ["Ga", 0.1641, 0.339, 0.5882], ["Ga", 0.3335, 0.6722, 0.5864], ["Ga", 0.3342, 0.1702, 0.5879], ["Ga", 0.4991, 0.5065, 0.5881], ["Ga", 0.6627, 0.8373, 0.5875], ["Ga", 0.4981, 0.0037, 0.5877], ["Ga", 0.6688, 0.3405, 0.5891], ["Ga", 0.8295, 0.6724, 0.5871], ["Ga", 0.8357, 0.1703, 0.5886], ["N", 0.1633, 0.668, 0.5742], ["N", 0.3324, 0.0045, 0.5732], ["N", 0.1667, 0.1724, 0.5746], ["N", 0.3316, 0.5028, 0.5738], ["N", 0.4989, 0.8384, 0.5729], ["N", 0.5002, 0.3381, 0.5752], ["N", 0.6629, 0.6708, 0.573], ["N", 0.8319, 0.002, 0.5743], ["N", 0.6692, 0.1733, 0.5753], ["N", 0.8326, 0.5064, 0.5743], ["N", 0.9985, 0.8357, 0.5737], ["N", 0.9989, 0.3356, 0.5732], ["Ga", 0.1658, 0.6664, 0.5335], ["Ga", 0.3335, 0.0006, 0.5332], ["Ga", 0.167, 0.1679, 0.5338], ["Ga", 0.333, 0.5, 0.5335], ["Ga", 0.5001, 0.834, 0.533], ["Ga", 0.5003, 0.3341, 0.5341], ["Ga", 0.6659, 0.6671, 0.5331], ["Ga", 0.833, 0.0002, 0.5336], ["Ga", 0.6675, 0.1678, 0.5342], ["Ga", 0.8334, 0.5008, 0.5338], ["Ga", 0.9996, 0.8333, 0.5333], ["Ga", 0.0, 0.3335, 0.5333], ["N", 0.0, 0.5, 0.5198], ["N", 0.1667, 0.8333, 0.5198], ["N", 0.0, 0.0, 0.5198], ["N", 0.1667, 0.3333, 0.5198], ["N", 0.3333, 0.6667, 0.5198], ["N", 0.3333, 0.1667, 0.5198], ["N", 0.5, 0.5, 0.5198], ["N", 0.6667, 0.8333, 0.5198], ["N", 0.5, 0.0, 0.5198], ["N", 0.6667, 0.3333, 0.5198], ["N", 0.8333, 0.6667, 0.5198], ["N", 0.8333, 0.1667, 0.5198], ["Ga", 0.0, 0.5, 0.4788], ["Ga", 0.1667, 0.8333, 0.4788], ["Ga", 0.0, 0.0, 0.4788], ["Ga", 0.1667, 0.3333, 0.4788], ["Ga", 0.3333, 0.6667, 0.4788], ["Ga", 0.3333, 0.1667, 0.4788], ["Ga", 0.5, 0.5, 0.4788], ["Ga", 0.6667, 0.8333, 0.4788], ["Ga", 0.5, 0.0, 0.4788], ["Ga", 0.6667, 0.3333, 0.4788], ["Ga", 0.8333, 0.6667, 0.4788], ["Ga", 0.8333, 0.1667, 0.4788], ["N", 0.1667, 0.6667, 0.4654], ["N", 0.3333, 1.0, 0.4654], ["N", 0.1667, 0.1667, 0.4654], ["N", 0.3333, 0.5, 0.4654], ["N", 0.5, 0.8333, 0.4654], ["N", 0.5, 0.3333, 0.4654], ["N", 0.6667, 0.6667, 0.4654], ["N", 0.8333, 1.0, 0.4654], ["N", 0.6667, 0.1667, 0.4654], ["N", 0.8333, 0.5, 0.4654], ["N", 0.0, 0.8333, 0.4654], ["N", 1.0, 0.3333, 0.4654], ["Ga", 0.1667, 0.6667, 0.4244], ["Ga", 0.3333, 1.0, 0.4244], ["Ga", 0.1667, 0.1667, 0.4244], ["Ga", 0.3333, 0.5, 0.4244], ["Ga", 0.5, 0.8333, 0.4244], ["Ga", 0.5, 0.3333, 0.4244], ["Ga", 0.6667, 0.6667, 0.4244], ["Ga", 0.8333, 1.0, 0.4244], ["Ga", 0.6667, 0.1667, 0.4244], ["Ga", 0.8333, 0.5, 0.4244], ["Ga", 0.0, 0.8333, 0.4244], ["Ga", 1.0, 0.3333, 0.4244], ["N", 0.0, 0.5, 0.411], ["N", 0.1667, 0.8333, 0.411], ["N", 0.0, 0.0, 0.411], ["N", 0.1667, 0.3333, 0.411], ["N", 0.3333, 0.6667, 0.411], ["N", 0.3333, 0.1667, 0.411], ["N", 0.5, 0.5, 0.411], ["N", 0.6667, 0.8333, 0.411], ["N", 0.5, 0.0, 0.411], ["N", 0.6667, 0.3333, 0.411], ["N", 0.8333, 0.6667, 0.411], ["N", 0.8333, 0.1667, 0.411], ["Ga", 0.0, 0.5, 0.37], ["Ga", 0.1667, 0.8333, 0.37], ["Ga", 0.0, 0.0, 0.37], ["Ga", 0.1667, 0.3333, 0.37], ["Ga", 0.3333, 0.6667, 0.37], ["Ga", 0.3333, 0.1667, 0.37], ["Ga", 0.5, 0.5, 0.37], ["Ga", 0.6667, 0.8333, 0.37], ["Ga", 0.5, 0.0, 0.37], ["Ga", 0.6667, 0.3333, 0.37], ["Ga", 0.8333, 0.6667, 0.37], ["Ga", 0.8333, 0.1667, 0.37], ["N", 0.1667, 0.6667, 0.3566], ["N", 0.3333, 1.0, 0.3566], ["N", 0.1667, 0.1667, 0.3566], ["N", 0.3333, 0.5, 0.3566], ["N", 0.5, 0.8333, 0.3566], ["N", 0.5, 0.3333, 0.3566], ["N", 0.6667, 0.6667, 0.3566], ["N", 0.8333, 1.0, 0.3566], ["N", 0.6667, 0.1667, 0.3566], ["N", 0.8333, 0.5, 0.3566], ["N", 0.0, 0.8333, 0.3566], ["N", 1.0, 0.3333, 0.3566], ["H", 0.3333, 1.0, 0.3353], ["H", 0.1667, 0.1667, 0.3353], ["H", 0.3333, 0.5, 0.3353], ["H", 0.5, 0.8333, 0.3353], ["H", 0.6667, 0.6667, 0.3353], ["H", 0.6667, 0.1667, 0.3353], ["H", 0.8333, 0.5, 0.3353], ["H", 0.0, 0.8333, 0.3353], ["H", 1.0, 0.3333, 0.3353], ["Ga", 0.005, 0.4993, 0.9996], ["Ga", 0.1639, 0.8277, 0.9994], ["Ga", 0.994, 0.9925, 0.0001], ["Ga", 0.1693, 0.3287, 0.9988], ["Ga", 0.336, 0.6641, 0.0013], ["Ga", 0.3314, 0.16, 0.0024], ["Ga", 0.5012, 0.4964, 0.0002], ["Ga", 0.6643, 0.8325, 0.9999], ["Ga", 0.4965, 0.9947, 0.9989], ["Ga", 0.6685, 0.3302, 0.0012], ["Ga", 0.8342, 0.6635, 0.0005], ["Ga", 0.8342, 0.1637, 0.9999], ["N", 0.1703, 0.6664, 0.014], ["N", 0.3306, 0.9931, 0.0135], ["N", 0.1626, 0.1598, 0.0134], ["N", 0.3336, 0.4946, 0.0136], ["N", 0.5002, 0.834, 0.0144], ["N", 0.5, 0.3291, 0.0144], ["N", 0.666, 0.6649, 0.0128], ["N", 0.831, 0.997, 0.0145], ["N", 0.6647, 0.1604, 0.0128], ["N", 0.8375, 0.4977, 0.014], ["N", 0.9995, 0.8292, 0.0137], ["N", 0.0034, 0.3312, 0.0125], ["Ga", 0.1673, 0.667, 0.0543], ["Ga", 0.3331, 0.9982, 0.0543], ["Ga", 0.1654, 0.1658, 0.0542], ["Ga", 0.3332, 0.499, 0.0542], ["Ga", 0.5005, 0.8341, 0.0544], ["Ga", 0.5004, 0.3332, 0.0547], ["Ga", 0.6666, 0.6669, 0.0539], ["Ga", 0.8329, 0.9996, 0.0544], ["Ga", 0.6662, 0.1651, 0.0539], ["Ga", 0.8346, 0.5, 0.0544], ["Ga", 0.0003, 0.8331, 0.0542], ["Ga", 0.0008, 0.3333, 0.0537], ["N", 0.0, 0.5, 0.0678], ["N", 0.1667, 0.8333, 0.0678], ["N", 0.0, 0.0, 0.0678], ["N", 0.1667, 0.3333, 0.0678], ["N", 0.3333, 0.6667, 0.0678], ["N", 0.3333, 0.1667, 0.0678], ["N", 0.5, 0.5, 0.0678], ["N", 0.6667, 0.8333, 0.0678], ["N", 0.5, 0.0, 0.0678], ["N", 0.6667, 0.3333, 0.0678], ["N", 0.8333, 0.6667, 0.0678], ["N", 0.8333, 0.1667, 0.0678], ["Ga", 0.0, 0.5, 0.1088], ["Ga", 0.1667, 0.8333, 0.1088], ["Ga", 0.0, 0.0, 0.1088], ["Ga", 0.1667, 0.3333, 0.1088], ["Ga", 0.3333, 0.6667, 0.1088], ["Ga", 0.3333, 0.1667, 0.1088], ["Ga", 0.5, 0.5, 0.1088], ["Ga", 0.6667, 0.8333, 0.1088], ["Ga", 0.5, 0.0, 0.1088], ["Ga", 0.6667, 0.3333, 0.1088], ["Ga", 0.8333, 0.6667, 0.1088], ["Ga", 0.8333, 0.1667, 0.1088], ["N", 0.1667, 0.6667, 0.1222], ["N", 0.3333, 1.0, 0.1222], ["N", 0.1667, 0.1667, 0.1222], ["N", 0.3333, 0.5, 0.1222], ["N", 0.5, 0.8333, 0.1222], ["N", 0.5, 0.3333, 0.1222], ["N", 0.6667, 0.6667, 0.1222], ["N", 0.8333, 1.0, 0.1222], ["N", 0.6667, 0.1667, 0.1222], ["N", 0.8333, 0.5, 0.1222], ["N", 0.0, 0.8333, 0.1222], ["N", 1.0, 0.3333, 0.1222], ["Ga", 0.1667, 0.6667, 0.1632], ["Ga", 0.3333, 1.0, 0.1632], ["Ga", 0.1667, 0.1667, 0.1632], ["Ga", 0.3333, 0.5, 0.1632], ["Ga", 0.5, 0.8333, 0.1632], ["Ga", 0.5, 0.3333, 0.1632], ["Ga", 0.6667, 0.6667, 0.1632], ["Ga", 0.8333, 1.0, 0.1632], ["Ga", 0.6667, 0.1667, 0.1632], ["Ga", 0.8333, 0.5, 0.1632], ["Ga", 0.0, 0.8333, 0.1632], ["Ga", 1.0, 0.3333, 0.1632], ["N", 0.0, 0.5, 0.1766], ["N", 0.1667, 0.8333, 0.1766], ["N", 0.0, 0.0, 0.1766], ["N", 0.1667, 0.3333, 0.1766], ["N", 0.3333, 0.6667, 0.1766], ["N", 0.3333, 0.1667, 0.1766], ["N", 0.5, 0.5, 0.1766], ["N", 0.6667, 0.8333, 0.1766], ["N", 0.5, 0.0, 0.1766], ["N", 0.6667, 0.3333, 0.1766], ["N", 0.8333, 0.6667, 0.1766], ["N", 0.8333, 0.1667, 0.1766], ["Ga", 0.0, 0.5, 0.2176], ["Ga", 0.1667, 0.8333, 0.2176], ["Ga", 0.0, 0.0, 0.2176], ["Ga", 0.1667, 0.3333, 0.2176], ["Ga", 0.3333, 0.6667, 0.2176], ["Ga", 0.3333, 0.1667, 0.2176], ["Ga", 0.5, 0.5, 0.2176], ["Ga", 0.6667, 0.8333, 0.2176], ["Ga", 0.5, 0.0, 0.2176], ["Ga", 0.6667, 0.3333, 0.2176], ["Ga", 0.8333, 0.6667, 0.2176], ["Ga", 0.8333, 0.1667, 0.2176], ["N", 0.1667, 0.6667, 0.231], ["N", 0.3333, 1.0, 0.231], ["N", 0.1667, 0.1667, 0.231], ["N", 0.3333, 0.5, 0.231], ["N", 0.5, 0.8333, 0.231], ["N", 0.5, 0.3333, 0.231], ["N", 0.6667, 0.6667, 0.231], ["N", 0.8333, 1.0, 0.231], ["N", 0.6667, 0.1667, 0.231], ["N", 0.8333, 0.5, 0.231], ["N", 0.0, 0.8333, 0.231], ["N", 1.0, 0.3333, 0.231], ["H", 0.3333, 1.0, 0.2523], ["H", 0.1667, 0.1667, 0.2523], ["H", 0.3333, 0.5, 0.2523], ["H", 0.5, 0.8333, 0.2523], ["H", 0.6667, 0.6667, 0.2523], ["H", 0.6667, 0.1667, 0.2523], ["H", 0.8333, 0.5, 0.2523], ["H", 0.0, 0.8333, 0.2523], ["H", 1.0, 0.3333, 0.2523], ["O", 0.1627, 0.8529, 0.6248], ["O", 0.4954, 0.5413, 0.6258], ["O", 0.4615, 0.974, 0.9035], ["Ta", 0.9854, 0.5181, 0.7998], ["O", 0.3326, 0.3269, 0.9045], ["O", 0.6581, 0.8601, 0.962], ["O", 0.8162, 0.2996, 0.6721], ["O", 0.4625, 0.9734, 0.9595], ["Ta", 0.363, 0.3144, 0.9428], ["O", 0.8673, 0.1224, 0.7736], ["Ta", 0.4783, 0.8027, 0.9362], ["O", 0.0614, 0.5346, 0.9631], ["Ta", 0.8364, 0.0093, 0.9401], ["O", 0.8541, 0.1556, 0.962], ["Ta", 0.9766, 0.3281, 0.6499], ["O", 0.6747, 0.8486, 0.8686], ["Ta", 0.6233, 0.9872, 0.877], ["O", 0.9906, 0.0917, 0.9139], ["O", 0.5172, 0.6958, 0.9128], ["Ta", 0.1672, 0.0046, 0.6437], ["O", 0.8794, 0.1775, 0.6258], ["O", 0.3512, 0.8895, 0.7939], ["O", 0.9359, 0.6204, 0.8266], ["O", 0.2797, 0.4453, 0.8306], ["O", 0.6685, 0.9694, 0.9181], ["O", 0.8238, 0.6368, 0.9626], ["Ta", 0.6492, 0.1477, 0.6998], ["O", 0.8001, 0.1873, 0.7249], ["O", 0.3395, 0.2613, 0.8415], ["O", 0.797, 0.8456, 0.6733], ["O", 0.9991, 0.4012, 0.8277], ["O", 0.0445, 0.2641, 0.6803], ["Ta", 0.959, 0.9181, 0.6936], ["Ta", 0.6712, 0.693, 0.8884], ["Ta", 0.6615, 0.6905, 0.6489], ["O", 0.9551, 0.0361, 0.7217], ["O", 0.8245, 0.8297, 0.9141], ["O", 0.2575, 0.9253, 0.7466], ["Ta", 0.2436, 0.5127, 0.7511], ["O", 0.3388, 0.6871, 0.6245], ["O", 0.3078, 0.8167, 0.6724], ["O", 0.135, 0.0883, 0.6796], ["O", 0.9171, 0.5713, 0.6713], ["O", 0.1834, 0.639, 0.8142], ["Ta", 0.3116, 0.3189, 0.8039], ["Ta", 0.3409, 0.3934, 0.867], ["O", 0.1389, 0.182, 0.7924], ["Ta", 0.0936, 0.6662, 0.9349], ["O", 0.6212, 0.2467, 0.7417], ["Ta", 0.7395, 0.4864, 0.9385], ["O", 0.993, 0.667, 0.774], ["O", 0.6278, 0.0155, 0.6742], ["Ta", 0.0611, 0.8031, 0.7478], ["Ta", 0.3259, 0.8314, 0.8314], ["O", 0.3398, 0.4671, 0.7767], ["O", 0.3192, 0.1529, 0.6264], ["Ta", 0.0151, 0.1115, 0.7595], ["O", 0.2255, 0.0297, 0.9157], ["Ta", 0.4133, 0.9046, 0.7554], ["O", 0.6576, 0.5459, 0.6719], ["O", 0.336, 0.1499, 0.9636], ["O", 0.967, 0.461, 0.625], ["O", 0.1456, 0.533, 0.6676], ["Ta", 0.0286, 0.9434, 0.9046], ["Ta", 0.399, 0.057, 0.9296], ["O", 0.0366, 0.7656, 0.9053], ["O", 0.5923, 0.0294, 0.7738], ["O", 0.3332, 0.6948, 0.8553], ["O", 0.0577, 0.5908, 0.8716], ["O", 0.3939, 0.6764, 0.9652], ["O", 0.2771, 0.487, 0.714], ["O", 0.5142, 0.5484, 0.8657], ["O", 0.0778, 0.4839, 0.7669], ["O", 0.3251, 0.2441, 0.7229], ["Sn", 0.4836, 0.8614, 0.6495], ["O", 0.8069, 0.6705, 0.8681], ["O", 0.1848, 0.8546, 0.8466], ["O", 0.1087, 0.6911, 0.7184], ["O", 0.6746, 0.3727, 0.6269], ["O", 0.594, 0.2782, 0.6868], ["O", 0.8994, 0.5119, 0.9216], ["O", 0.5102, 0.4619, 0.9618], ["O", 0.4881, 0.0039, 0.6248], ["O", 0.022, 0.0035, 0.6253], ["O", 0.6428, 0.5355, 0.9125], ["O", 0.6888, 0.3369, 0.9636], ["O", 0.1215, 0.2869, 0.742], ["O", 0.187, 0.4169, 0.8791], ["Ta", 0.9969, 0.7195, 0.8611], ["Ta", 0.1198, 0.6879, 0.6798], ["O", 0.4936, 0.6944, 0.6678], ["O", 0.274, 0.7219, 0.9231], ["O", 0.3612, 0.7157, 0.7514], ["O", 0.5041, 0.2434, 0.9232], ["O", 0.0301, 0.9422, 0.7645], ["Ta", 0.7324, 0.4267, 0.6631], ["Sn", 0.3208, 0.5278, 0.6492], ["Sn", 0.5197, 0.3696, 0.7421], ["O", 0.5023, 0.9946, 0.7213], ["O", 0.9461, 0.9582, 0.9633], ["O", 0.1422, 0.8121, 0.9607], ["O", 0.7651, 0.1511, 0.8712], ["O", 0.7905, 0.689, 0.6238], ["O", 0.8139, 0.358, 0.7862], ["Ta", 0.2123, 0.2895, 0.7004], ["O", 0.4995, 0.9676, 0.846], ["O", 0.9249, 0.7792, 0.7202], ["O", 0.163, 0.3719, 0.6263], ["O", 0.0212, 0.9239, 0.8673], ["Ta", 0.1586, 0.5196, 0.8507], ["O", 0.3339, 0.3821, 0.6717], ["Ta", 0.7406, 0.2005, 0.7623], ["O", 0.2205, 0.3203, 0.9617], ["O", 0.0742, 0.8479, 0.6742], ["O", 0.4415, 0.2971, 0.7843], ["O", 0.6441, 0.8378, 0.6258]]}, "structure_after_r2scan": {"lattice_angstrom": [[9.567, 5.524, 0.0], [-9.567, 5.524, 0.0], [0.0, 0.0, 47.748]], "sites_fractional": [["Ga", 0.9954, 0.5005, 0.5869], ["Ga", 0.1657, 0.8357, 0.5869], ["Ga", 0.9985, 0.0028, 0.5861], ["Ga", 0.1634, 0.3387, 0.5879], ["Ga", 0.3328, 0.6723, 0.5864], ["Ga", 0.3334, 0.1701, 0.5871], ["Ga", 0.4982, 0.5065, 0.5882], ["Ga", 0.662, 0.8373, 0.5874], ["Ga", 0.4977, 0.0039, 0.5879], ["Ga", 0.6672, 0.3406, 0.5894], ["Ga", 0.8286, 0.6724, 0.5872], ["Ga", 0.834, 0.1694, 0.5877], ["N", 0.163, 0.6678, 0.5743], ["N", 0.3318, 0.0035, 0.5735], ["N", 0.1663, 0.1728, 0.5745], ["N", 0.3309, 0.5029, 0.5743], ["N", 0.4984, 0.8384, 0.5733], ["N", 0.5, 0.3389, 0.5755], ["N", 0.6621, 0.6709, 0.5735], ["N", 0.8312, 0.0018, 0.5744], ["N", 0.6679, 0.1738, 0.5756], ["N", 0.8306, 0.5059, 0.5746], ["N", 0.9976, 0.8349, 0.5738], ["N", 0.9981, 0.3353, 0.5733], ["Ga", 0.1661, 0.6667, 0.5333], ["Ga", 0.3334, 0.0003, 0.5331], ["Ga", 0.167, 0.1681, 0.5334], ["Ga", 0.3331, 0.5001, 0.5334], ["Ga", 0.5001, 0.8342, 0.533], ["Ga", 0.5005, 0.3344, 0.5339], ["Ga", 0.6658, 0.6671, 0.5332], ["Ga", 0.8327, 0.0, 0.5333], ["Ga", 0.6669, 0.1679, 0.534], ["Ga", 0.8327, 0.5007, 0.5336], ["Ga", 0.9996, 0.833, 0.5331], ["Ga", 0.0001, 0.3334, 0.533], ["N", 0.0, 0.5, 0.5198], ["N", 0.1667, 0.8333, 0.5198], ["N", 0.0, 0.0, 0.5198], ["N", 0.1667, 0.3333, 0.5198], ["N", 0.3333, 0.6667, 0.5198], ["N", 0.3333, 0.1667, 0.5198], ["N", 0.5, 0.5, 0.5198], ["N", 0.6667, 0.8333, 0.5198], ["N", 0.5, 0.0, 0.5198], ["N", 0.6667, 0.3333, 0.5198], ["N", 0.8333, 0.6667, 0.5198], ["N", 0.8333, 0.1667, 0.5198], ["Ga", 0.0, 0.5, 0.4788], ["Ga", 0.1667, 0.8333, 0.4788], ["Ga", 0.0, 0.0, 0.4788], ["Ga", 0.1667, 0.3333, 0.4788], ["Ga", 0.3333, 0.6667, 0.4788], ["Ga", 0.3333, 0.1667, 0.4788], ["Ga", 0.5, 0.5, 0.4788], ["Ga", 0.6667, 0.8333, 0.4788], ["Ga", 0.5, 0.0, 0.4788], ["Ga", 0.6667, 0.3333, 0.4788], ["Ga", 0.8333, 0.6667, 0.4788], ["Ga", 0.8333, 0.1667, 0.4788], ["N", 0.1667, 0.6667, 0.4654], ["N", 0.3333, 1.0, 0.4654], ["N", 0.1667, 0.1667, 0.4654], ["N", 0.3333, 0.5, 0.4654], ["N", 0.5, 0.8333, 0.4654], ["N", 0.5, 0.3333, 0.4654], ["N", 0.6667, 0.6667, 0.4654], ["N", 0.8333, 1.0, 0.4654], ["N", 0.6667, 0.1667, 0.4654], ["N", 0.8333, 0.5, 0.4654], ["N", 0.0, 0.8333, 0.4654], ["N", 1.0, 0.3333, 0.4654], ["Ga", 0.1667, 0.6667, 0.4244], ["Ga", 0.3333, 1.0, 0.4244], ["Ga", 0.1667, 0.1667, 0.4244], ["Ga", 0.3333, 0.5, 0.4244], ["Ga", 0.5, 0.8333, 0.4244], ["Ga", 0.5, 0.3333, 0.4244], ["Ga", 0.6667, 0.6667, 0.4244], ["Ga", 0.8333, 1.0, 0.4244], ["Ga", 0.6667, 0.1667, 0.4244], ["Ga", 0.8333, 0.5, 0.4244], ["Ga", 0.0, 0.8333, 0.4244], ["Ga", 1.0, 0.3333, 0.4244], ["N", 0.0, 0.5, 0.411], ["N", 0.1667, 0.8333, 0.411], ["N", 0.0, 0.0, 0.411], ["N", 0.1667, 0.3333, 0.411], ["N", 0.3333, 0.6667, 0.411], ["N", 0.3333, 0.1667, 0.411], ["N", 0.5, 0.5, 0.411], ["N", 0.6667, 0.8333, 0.411], ["N", 0.5, 0.0, 0.411], ["N", 0.6667, 0.3333, 0.411], ["N", 0.8333, 0.6667, 0.411], ["N", 0.8333, 0.1667, 0.411], ["Ga", 0.0, 0.5, 0.37], ["Ga", 0.1667, 0.8333, 0.37], ["Ga", 0.0, 0.0, 0.37], ["Ga", 0.1667, 0.3333, 0.37], ["Ga", 0.3333, 0.6667, 0.37], ["Ga", 0.3333, 0.1667, 0.37], ["Ga", 0.5, 0.5, 0.37], ["Ga", 0.6667, 0.8333, 0.37], ["Ga", 0.5, 0.0, 0.37], ["Ga", 0.6667, 0.3333, 0.37], ["Ga", 0.8333, 0.6667, 0.37], ["Ga", 0.8333, 0.1667, 0.37], ["N", 0.1667, 0.6667, 0.3566], ["N", 0.3333, 1.0, 0.3566], ["N", 0.1667, 0.1667, 0.3566], ["N", 0.3333, 0.5, 0.3566], ["N", 0.5, 0.8333, 0.3566], ["N", 0.5, 0.3333, 0.3566], ["N", 0.6667, 0.6667, 0.3566], ["N", 0.8333, 1.0, 0.3566], ["N", 0.6667, 0.1667, 0.3566], ["N", 0.8333, 0.5, 0.3566], ["N", 0.0, 0.8333, 0.3566], ["N", 1.0, 0.3333, 0.3566], ["H", 0.3333, 1.0, 0.3353], ["H", 0.1667, 0.1667, 0.3353], ["H", 0.3333, 0.5, 0.3353], ["H", 0.5, 0.8333, 0.3353], ["H", 0.6667, 0.6667, 0.3353], ["H", 0.6667, 0.1667, 0.3353], ["H", 0.8333, 0.5, 0.3353], ["H", 0.0, 0.8333, 0.3353], ["H", 1.0, 0.3333, 0.3353], ["Ga", 0.0079, 0.501, 0.9997], ["Ga", 0.1649, 0.8289, 0.9996], ["Ga", 0.996, 0.9938, 0.0001], ["Ga", 0.1716, 0.3296, 0.9985], ["Ga", 0.3383, 0.6644, 0.0018], ["Ga", 0.3342, 0.1623, 0.0024], ["Ga", 0.5026, 0.4968, 0.0001], ["Ga", 0.6666, 0.8338, 0.0003], ["Ga", 0.4983, 0.9961, 0.999], ["Ga", 0.6717, 0.332, 0.0014], ["Ga", 0.8346, 0.6635, 0.0004], ["Ga", 0.8362, 0.1656, 0.0003], ["N", 0.1726, 0.668, 0.0139], ["N", 0.3325, 0.9946, 0.0133], ["N", 0.165, 0.1611, 0.0131], ["N", 0.3353, 0.4948, 0.0135], ["N", 0.5022, 0.8354, 0.0143], ["N", 0.5029, 0.3308, 0.0142], ["N", 0.6672, 0.6656, 0.0127], ["N", 0.8333, 0.9985, 0.0144], ["N", 0.6665, 0.1614, 0.0128], ["N", 0.8403, 0.4995, 0.0139], ["N", 0.0001, 0.8297, 0.0134], ["N", 0.006, 0.3328, 0.0123], ["Ga", 0.1674, 0.6672, 0.0544], ["Ga", 0.3333, 0.9985, 0.0543], ["Ga", 0.1656, 0.166, 0.0542], ["Ga", 0.3334, 0.4988, 0.0543], ["Ga", 0.5007, 0.8345, 0.0546], ["Ga", 0.5007, 0.3335, 0.0547], ["Ga", 0.6667, 0.6669, 0.054], ["Ga", 0.8332, 0.9998, 0.0545], ["Ga", 0.6663, 0.1652, 0.054], ["Ga", 0.8349, 0.5004, 0.0544], ["Ga", 0.0001, 0.833, 0.0542], ["Ga", 0.0013, 0.3336, 0.0538], ["N", 0.0, 0.5, 0.0678], ["N", 0.1667, 0.8333, 0.0678], ["N", 0.0, 0.0, 0.0678], ["N", 0.1667, 0.3333, 0.0678], ["N", 0.3333, 0.6667, 0.0678], ["N", 0.3333, 0.1667, 0.0678], ["N", 0.5, 0.5, 0.0678], ["N", 0.6667, 0.8333, 0.0678], ["N", 0.5, 0.0, 0.0678], ["N", 0.6667, 0.3333, 0.0678], ["N", 0.8333, 0.6667, 0.0678], ["N", 0.8333, 0.1667, 0.0678], ["Ga", 0.0, 0.5, 0.1088], ["Ga", 0.1667, 0.8333, 0.1088], ["Ga", 0.0, 0.0, 0.1088], ["Ga", 0.1667, 0.3333, 0.1088], ["Ga", 0.3333, 0.6667, 0.1088], ["Ga", 0.3333, 0.1667, 0.1088], ["Ga", 0.5, 0.5, 0.1088], ["Ga", 0.6667, 0.8333, 0.1088], ["Ga", 0.5, 0.0, 0.1088], ["Ga", 0.6667, 0.3333, 0.1088], ["Ga", 0.8333, 0.6667, 0.1088], ["Ga", 0.8333, 0.1667, 0.1088], ["N", 0.1667, 0.6667, 0.1222], ["N", 0.3333, 1.0, 0.1222], ["N", 0.1667, 0.1667, 0.1222], ["N", 0.3333, 0.5, 0.1222], ["N", 0.5, 0.8333, 0.1222], ["N", 0.5, 0.3333, 0.1222], ["N", 0.6667, 0.6667, 0.1222], ["N", 0.8333, 1.0, 0.1222], ["N", 0.6667, 0.1667, 0.1222], ["N", 0.8333, 0.5, 0.1222], ["N", 0.0, 0.8333, 0.1222], ["N", 1.0, 0.3333, 0.1222], ["Ga", 0.1667, 0.6667, 0.1632], ["Ga", 0.3333, 1.0, 0.1632], ["Ga", 0.1667, 0.1667, 0.1632], ["Ga", 0.3333, 0.5, 0.1632], ["Ga", 0.5, 0.8333, 0.1632], ["Ga", 0.5, 0.3333, 0.1632], ["Ga", 0.6667, 0.6667, 0.1632], ["Ga", 0.8333, 1.0, 0.1632], ["Ga", 0.6667, 0.1667, 0.1632], ["Ga", 0.8333, 0.5, 0.1632], ["Ga", 0.0, 0.8333, 0.1632], ["Ga", 1.0, 0.3333, 0.1632], ["N", 0.0, 0.5, 0.1766], ["N", 0.1667, 0.8333, 0.1766], ["N", 0.0, 0.0, 0.1766], ["N", 0.1667, 0.3333, 0.1766], ["N", 0.3333, 0.6667, 0.1766], ["N", 0.3333, 0.1667, 0.1766], ["N", 0.5, 0.5, 0.1766], ["N", 0.6667, 0.8333, 0.1766], ["N", 0.5, 0.0, 0.1766], ["N", 0.6667, 0.3333, 0.1766], ["N", 0.8333, 0.6667, 0.1766], ["N", 0.8333, 0.1667, 0.1766], ["Ga", 0.0, 0.5, 0.2176], ["Ga", 0.1667, 0.8333, 0.2176], ["Ga", 0.0, 0.0, 0.2176], ["Ga", 0.1667, 0.3333, 0.2176], ["Ga", 0.3333, 0.6667, 0.2176], ["Ga", 0.3333, 0.1667, 0.2176], ["Ga", 0.5, 0.5, 0.2176], ["Ga", 0.6667, 0.8333, 0.2176], ["Ga", 0.5, 0.0, 0.2176], ["Ga", 0.6667, 0.3333, 0.2176], ["Ga", 0.8333, 0.6667, 0.2176], ["Ga", 0.8333, 0.1667, 0.2176], ["N", 0.1667, 0.6667, 0.231], ["N", 0.3333, 1.0, 0.231], ["N", 0.1667, 0.1667, 0.231], ["N", 0.3333, 0.5, 0.231], ["N", 0.5, 0.8333, 0.231], ["N", 0.5, 0.3333, 0.231], ["N", 0.6667, 0.6667, 0.231], ["N", 0.8333, 1.0, 0.231], ["N", 0.6667, 0.1667, 0.231], ["N", 0.8333, 0.5, 0.231], ["N", 0.0, 0.8333, 0.231], ["N", 1.0, 0.3333, 0.231], ["H", 0.3333, 1.0, 0.2523], ["H", 0.1667, 0.1667, 0.2523], ["H", 0.3333, 0.5, 0.2523], ["H", 0.5, 0.8333, 0.2523], ["H", 0.6667, 0.6667, 0.2523], ["H", 0.6667, 0.1667, 0.2523], ["H", 0.8333, 0.5, 0.2523], ["H", 0.0, 0.8333, 0.2523], ["H", 1.0, 0.3333, 0.2523], ["O", 0.1613, 0.8487, 0.6254], ["O", 0.4947, 0.5391, 0.6268], ["O", 0.4723, 0.9969, 0.9013], ["Ta", 0.9946, 0.5207, 0.8015], ["O", 0.3482, 0.3325, 0.9026], ["O", 0.6628, 0.8621, 0.9621], ["O", 0.808, 0.2992, 0.6725], ["O", 0.4673, 0.9751, 0.9589], ["Ta", 0.3655, 0.317, 0.9422], ["O", 0.8845, 0.1217, 0.7754], ["Ta", 0.4827, 0.8009, 0.9373], ["O", 0.0683, 0.539, 0.9629], ["Ta", 0.84, 0.0141, 0.9404], ["O", 0.8551, 0.1582, 0.9621], ["Ta", 0.9753, 0.333, 0.6482], ["O", 0.6808, 0.8559, 0.869], ["Ta", 0.632, 0.9963, 0.8775], ["O", 0.9939, 0.0966, 0.9135], ["O", 0.5236, 0.6984, 0.913], ["Ta", 0.1675, 0.0054, 0.6429], ["O", 0.8722, 0.1802, 0.6258], ["O", 0.3662, 0.8899, 0.7936], ["O", 0.9462, 0.6224, 0.8273], ["O", 0.2857, 0.4397, 0.8287], ["O", 0.6696, 0.9725, 0.9183], ["O", 0.8215, 0.6354, 0.9622], ["Ta", 0.6635, 0.1563, 0.6997], ["O", 0.8021, 0.1709, 0.7256], ["O", 0.3888, 0.2883, 0.8374], ["O", 0.7985, 0.8489, 0.6742], ["O", 0.0094, 0.4034, 0.8288], ["O", 0.0347, 0.2657, 0.6815], ["Ta", 0.9632, 0.9208, 0.6936], ["Ta", 0.6796, 0.7009, 0.8891], ["Ta", 0.6623, 0.6928, 0.6492], ["O", 0.9963, 0.0599, 0.7218], ["O", 0.8309, 0.8339, 0.9143], ["O", 0.2535, 0.921, 0.7482], ["Ta", 0.2551, 0.5204, 0.7509], ["O", 0.3386, 0.6847, 0.625], ["O", 0.3084, 0.8178, 0.673], ["O", 0.1354, 0.0903, 0.6781], ["O", 0.9147, 0.5726, 0.6703], ["O", 0.1922, 0.6419, 0.8142], ["Ta", 0.3401, 0.3371, 0.8022], ["Ta", 0.3597, 0.399, 0.8656], ["O", 0.1691, 0.1882, 0.7928], ["Ta", 0.099, 0.6693, 0.9351], ["O", 0.6731, 0.2874, 0.7407], ["Ta", 0.741, 0.4851, 0.9383], ["O", 0.9839, 0.6552, 0.773], ["O", 0.6207, 0.0082, 0.6772], ["Ta", 0.0561, 0.7928, 0.7475], ["Ta", 0.3367, 0.8363, 0.8319], ["O", 0.365, 0.486, 0.7755], ["O", 0.3189, 0.1521, 0.6258], ["Ta", 0.0364, 0.1124, 0.7617], ["O", 0.2326, 0.0388, 0.9161], ["Ta", 0.4157, 0.9099, 0.7553], ["O", 0.6524, 0.5478, 0.6739], ["O", 0.3428, 0.1565, 0.9635], ["O", 0.9674, 0.464, 0.6245], ["O", 0.1432, 0.5337, 0.6674], ["Ta", 0.0359, 0.9516, 0.9053], ["Ta", 0.4083, 0.0653, 0.9295], ["O", 0.0435, 0.7713, 0.9047], ["O", 0.6016, 0.0432, 0.7729], ["O", 0.3467, 0.6999, 0.8548], ["O", 0.0695, 0.5967, 0.8721], ["O", 0.3958, 0.6731, 0.9656], ["O", 0.2639, 0.4821, 0.7134], ["O", 0.5231, 0.561, 0.8646], ["O", 0.0914, 0.4901, 0.7673], ["O", 0.3207, 0.2256, 0.7211], ["Sn", 0.4827, 0.8589, 0.6496], ["O", 0.8162, 0.6793, 0.8675], ["O", 0.1937, 0.8584, 0.8463], ["O", 0.1031, 0.69, 0.7176], ["O", 0.6724, 0.3739, 0.6281], ["O", 0.5905, 0.2869, 0.6913], ["O", 0.9044, 0.5181, 0.9214], ["O", 0.5112, 0.463, 0.9613], ["O", 0.4944, 0.005, 0.6255], ["O", 0.0219, 0.0026, 0.6246], ["O", 0.6502, 0.5418, 0.9116], ["O", 0.6979, 0.3401, 0.9639], ["O", 0.1412, 0.292, 0.7444], ["O", 0.2045, 0.4227, 0.8779], ["Ta", 0.0056, 0.7282, 0.8622], ["Ta", 0.1202, 0.6898, 0.6789], ["O", 0.492, 0.6933, 0.6686], ["O", 0.2843, 0.7348, 0.9235], ["O", 0.3721, 0.7261, 0.7483], ["O", 0.5146, 0.2533, 0.924], ["O", 0.031, 0.9372, 0.7658], ["Ta", 0.7285, 0.4324, 0.664], ["Sn", 0.3212, 0.5252, 0.6496], ["Sn", 0.4982, 0.2871, 0.7372], ["O", 0.4988, 0.0324, 0.7233], ["O", 0.952, 0.9647, 0.9628], ["O", 0.1429, 0.8139, 0.9606], ["O", 0.7744, 0.159, 0.8714], ["O", 0.7894, 0.6859, 0.6248], ["O", 0.8257, 0.3525, 0.7882], ["Ta", 0.1887, 0.2798, 0.7009], ["O", 0.5084, 0.9754, 0.8457], ["O", 0.9204, 0.784, 0.7211], ["O", 0.1575, 0.3692, 0.6269], ["O", 0.0314, 0.9318, 0.8678], ["Ta", 0.1686, 0.5261, 0.8515], ["O", 0.3174, 0.3731, 0.673], ["Ta", 0.766, 0.1996, 0.764], ["O", 0.2219, 0.322, 0.9609], ["O", 0.0733, 0.8494, 0.675], ["O", 0.4636, 0.3107, 0.7771], ["O", 0.6444, 0.8364, 0.6263]]}, "definitions": "The barrier for holes is the channel's valence edge less the insulator's, and that for electrons is the insulator's conduction edge less the channel's. By our own rule, the glass's valence edge passes over one filled level for every 20 anions, which in oxides usually puts it 0.2 to 0.7 eV under the highest, and with nitrogen can put it further. Its conduction edge passes over up to as many empty levels that are spread over fewer than ten atoms.", "run_times": ["r²SCAN and HSE06 on the channel's crystal (4 atoms): 11 s on 16 vCPUs (Intel Xeon).", "melt, quench and vibrations of the glass with PET-MAD, 6 runs (100 atoms): 911 to 2,819 s each on 4 vCPUs (AMD EPYC, Intel Xeon).", "r²SCAN relaxation of the glass in the DFT code, 6 runs (100 atoms): 251 to 577 s each on 16 vCPUs (Intel Xeon).", "levels of the glass in the DFT code, once with HSE06 and twice with dielectric-dependent PBE0, 6 runs (100 atoms): 369 to 763 s each on 16 vCPUs (Intel Xeon).", "melt and quench of the insulator on the channel with PET-MAD, 10 runs (284 atoms): 1,287 to 4,388 s each on 16 vCPUs (AMD EPYC).", "r²SCAN relaxation of the stack in the DFT code, 10 runs (374 atoms): 562 to 1,865 s each on 16 vCPUs (Intel Xeon)."]}